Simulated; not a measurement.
{"formula": "SrCa2Cl6", "space_group": "P-31m", "property": "refractive index and optical absorption", "method": {"name": "r²SCAN+rVV10 by independent particles, moved to HSE06's gap, without excitons, local fields, phonons or spin–orbit coupling", "program": "dft", "known_error": "In our tests on 54 crystals with direct gaps over 1.2 eV, it missed the refractive index measured below the gap by 3% on average, while Abbe numbers were about a quarter too high, and absorption near the edge was often only half the measured."}, "notes": ["The onsets rest on HSE06's gap, which is too narrow in such halides, and leave out excitons, which lower a real edge and so take back part of that error. In our tests on five, that gap lay from 1.5 eV under the measured edge of absorption to 0.3 above it.", "The remaining notes are on the crystal's structure and ground state.", "The gap of a halide in r²SCAN+rVV10 is typically 25 to 35% too narrow, by our tests."], "values": {"refractive_index_at_long_wavelengths": 1.66, "electronic_permittivity": 2.74, "refractive_index_at_589_nm": 1.68, "refractive_index_at_589_nm_by_polarisation": {"across c": 1.68, "along c": 1.66}, "birefringence_at_long_wavelengths": 0.018, "birefringence_at_589_nm": 0.019, "abbe_number": 46, "onset_of_direct_absorption_at_1_per_μm_eV": 7.14, "onset_above_band_gap_eV": 0.16, "onset_of_direct_absorption_at_10_per_μm_eV": 7.5, "direct_absorption_at_589_nm_per_μm": 0, "efficiency_of_an_ideal_solar_cell_0.5_μm_thick_by_direct_absorption_percent": 0.0}, "structure": {"cell": {"a": 6.973, "c": 6.171}, "sites": [["Sr", "1a", 0, 0, 0], ["Ca", "2d", "1/3", "2/3", 0.5], ["Cl", "6k", 0.3482, 0, 0.2573]], "relaxed_in": "r²SCAN+rVV10", "starting_structure": "a calculated one, made by putting other elements into a structure from the Materials Project or the Crystallography Open Database and relaxing it with the learned potential PET-OMat"}, "ground_state": {"method": "r²SCAN+rVV10", "program": "dft", "energy_above_hull_meV_per_atom": 31, "magnetic_order": "none"}, "notes_on_the_results": {"notes": ["Every transition is moved up by 0.76 eV, which makes the least direct gap 6.98 eV, as in HSE06. That is also its band gap.", "The transition across r²SCAN+rVV10's least direct gap, at Γ, is allowed: its Kane energy 2|p|²/m is 1.77 eV, as a mean over polarisations (0.00 across c and 5.3 along c).", "Some polarisation reaches 1 per μm at 7.01 eV, and at 7.25 eV all of them do, a spread of 0.24 eV. By axis, it is first reached at 7.25 eV across c and 7.01 eV along c.", "Up to 14 eV, the mean ε₂, smoothed by 0.1 eV, has peaks of 4.3 at 8.7 eV, 4.1 at 10.2 eV and 2.8 at 13.5 eV."]}, "run_times": {"this_property": ["HSE06 single point with band energies (9 atoms, 3×3×3 k-mesh, bands at 4 k-points): 10 s on 16 vCPUs (AMD EPYC).", "r²SCAN+rVV10 single point with independent-particle optics (9 atoms, 80 k-points, 102 bands, k·p interpolation between the k-points): 71 s on 4 vCPUs (Intel Xeon).", "r²SCAN+rVV10 single point with independent-particle optics (9 atoms, 80 k-points, 1 k-point for the optics, 44 empty bands): 32 s on 4 vCPUs (Intel Xeon).", "Together these used 9.5 vCPU-minutes."]}}